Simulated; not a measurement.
{"formula": "C6H10O5", "space_group": "C2", "property": "band gap", "method": {"name": "HSE06, without phonons or spin–orbit coupling, but for the values that name the coupling", "program": "dft", "known_error": "In our tests on crystals of molecules or rare-gas atoms, HSE06's gap was 2 to 4.6 eV narrower than our G₀W₀'s and 3.8 narrower than one measured band gap, though 0.3 above one edge of absorption."}, "notes": ["Coordinates of k are in the reciprocal axes of the conventional cell."], "values": {"band_gap_eV": 5.99, "gap_type": "direct", "valence_top_at": "zone-boundary point k = (0, 0, 0.5)", "conduction_bottom_at": "zone-boundary point k = (0, 0, 0.5)", "least_direct_gap_eV": 5.99, "band_gap_with_spin_orbit_eV": 5.99}, "structure": {"cell": {"a": 18.369, "b": 5.727, "c": 6.3, "beta": 92.66}, "sites": [["C", "4c", 0.1117, 0, 0.1983], ["C", "4c", 0.1256, 0.6581, 0.6285], ["C", "4c", 0.1267, 0.6012, 0.3905], ["C", "4c", 0.1304, 0.4492, 0.7739], ["C", "4c", 0.1624, 0.8157, 0.2905], ["C", "4c", 0.1908, 0.8244, 0.6549], ["H", "4c", 0.0197, 0.643, 0.314], ["H", "4c", 0.057, 0.9208, 0.5805], ["H", "4c", 0.0541, 0.2461, 0.3326], ["H", "4c", 0.0825, 0.3387, 0.745], ["H", "4c", 0.0815, 0.9257, 0.0601], ["H", "4c", 0.1318, 0.5062, 0.939], ["H", "4c", 0.1446, 0.1451, 0.143], ["H", "4c", 0.164, 0.4548, 0.3737], ["H", "4c", 0.179, 0.3462, 0.7471], ["H", "4c", 0.1994, 0.7637, 0.1687], ["O", "4c", 0.0598, 0.5321, 0.292], ["O", "4c", 0.0624, 0.788, 0.68], ["O", "4c", 0.0632, 0.0779, 0.3538], ["O", "4c", 0.2075, 0.914, 0.4655], ["O", "4c", 0.2233, 0.8821, 0.8172]], "relaxed_in": "r²SCAN+rVV10", "starting_structure": "a measured one from the Crystallography Open Database"}, "ground_state": {"method": "r²SCAN+rVV10", "program": "dft", "energy_above_hull_meV_per_atom": 200, "band_gap_eV": 4.66, "magnetic_order": "none"}, "notes_on_the_results": {"notes": ["Spin–orbit coupling doesn't change the gap in r²SCAN on this structure, and so is taken not to change HSE06's."]}, "run_times": {"this_property": ["HSE06 single point with band energies (42 atoms, 15 k-points, bands at 5 k-points): 24 s on 16 vCPUs (Intel Xeon).", "r²SCAN single point (42 atoms, 32 k-points): 13 s on 4 vCPUs (Intel Xeon).", "r²SCAN single point (42 atoms, 120 k-points): 23 s on 16 vCPUs (Intel Xeon).", "r²SCAN single point with band energies, 3 runs (42 atoms, 32 k-points): from 7 s (bands at 22 k-points) to 20 s (bands at 75 k-points) on 16 vCPUs, summing to 35 s.", "r²SCAN+SOC single point with band energies (42 atoms, 32 k-points, with a search for the band edges over many further k-points): 1.9 min on 16 vCPUs (Intel Xeon).", "Together these used 54 vCPU-minutes.", "Of these, the runs added for a study of the band edges with spin–orbit coupling (methods run: r²SCAN, r²SCAN+SOC) used 47 vCPU-minutes.", "A calculation may also rest on runs that weren't added for it."]}}